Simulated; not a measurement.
{"formula": "Cs8Ga11", "space_group": "R-3c", "property": "relaxed structure and formation energy", "method": {"name": "r²SCAN", "program": "dft", "known_error": "On alloys and other crystals with few anions or none in our tests, it missed measured formation enthalpies by 0.05 eV per atom and volumes by 1.5% on average. Its competing phases and elements may have used any of our builds. Put on one zero, their energies agreed within 0.13 meV per atom in nine of ten, but about one magnetic run in fifty ended in another state."}, "notes": ["A learned potential took the relaxation's first steps, and DFT finished it. No distortion of lower symmetry was looked for, except any that an order of spins or orbitals brings, so the crystal may be unstable against one.", "The hull is built from a list of measured and predicted phases of these elements, in the same method. Most of those were relaxed by a learned potential and then loosely by DFT, which in a few left the potential's cell as it was.", "A label such as Cs1 counts that element's sites, in the structure's order.", "The formation energy is relative to bcc Cs and α-Ga.", "Our list of phases has no other structure of this formula, so none was compared."], "caution": "Some of these results are doubtful; see the notes after them.", "structure": {"cell": {"a": 9.996, "c": 51.077}, "sites": [["Cs", "12c", 0, 0, 0.0781], ["Cs", "36f", 0.0292, 0.4034, 0.3105], ["Ga", "12c", 0, 0, 0.2067], ["Ga", "18e", 0.184, 0, 0.25], ["Ga", "36f", 0.0032, 0.2533, 0.7234]], "relaxed_in": "r²SCAN", "before_relaxation": {"source": "a calculated one from the Materials Project", "space_group": "R-3c", "cell": {"a": 9.993, "c": 50.994}, "sites": [["Cs", "12c", 0, 0, 0.0778], ["Cs", "36f", 0.0308, 0.4061, 0.3106], ["Ga", "12c", 0, 0, 0.2066], ["Ga", "18e", 0.1841, 0, 0.25], ["Ga", "36f", 0.0034, 0.2536, 0.7234]]}}, "values": {"formation_energy_eV_per_atom": -0.223, "energy_above_hull_meV_per_atom": 0, "cohesive_energy_eV_per_atom": 2.15, "band_gap_eV": 0.0, "states_at_fermi_level_per_eV_per_atom": 0.02, "unenhanced_sommerfeld_coefficient_mJ_per_K2_per_mol_of_atoms": 0.05, "density_g_per_cm3": 4.13, "volume_Å3_per_atom": 38.77, "magnetic_order": "ferromagnetic", "kind_of_order_is_decided_in_this_method": false, "net_moment_μB_per_formula_unit": 0.99, "dimensions_of_bonding": 3, "is_polar": false, "nearest_neighbours_Å": {"Ga–Ga": 2.62, "Cs–Ga": 3.71}, "neighbours": {"Cs1": "9 Ga (3 at 3.94, 3 at 4.16 and 3 at 4.29 Å) and 6 Cs (3 at 4.37 and 3 at 4.41 Å)", "Cs2": "7 Ga at 3.71 to 4.30 Å and 5 Cs at 4.07 to 4.41 Å", "Ga1": "6 Ga (3 at 2.66 and 3 at 2.88 Å) and 6 Cs (3 at 3.99 and 3 at 4.30 Å)", "Ga2": "8 Ga at 2.62 to 3.19 Å and 4 Cs (2 at 3.71 and 2 at 4.29 Å)", "Ga3": "4 Ga at 2.62 to 2.72 Å and 6 Cs at 3.71 to 4.16 Å"}, "lowest_mixture_of_other_formulas": [{"formula": "Cs2Ga3", "space_group": "I4/mmm", "share_of_atoms": 0.965, "formation_energy_eV_per_atom": -0.223, "structure_is_by_analogy": true}, {"formula": "Cs", "share_of_atoms": 0.035}], "energy_above_that_mixture_meV_per_atom": -8}, "notes_on_the_results": {"notes": ["The states at the Fermi level are averaged over about 0.1 eV. The mesh of k-points doesn't resolve so few, so they and the Sommerfeld coefficient are only rough.", "The relaxed crystal is itself among the listed phases, one from the Materials Project, and the Materials Project or the COD lists a sample in its space group.", "The magnetic order is undecided, since a rougher run with opposed spins, which are slight within the atomic spheres, ended near or below parallel spins and wasn't followed up. DFT often gives a metal weak moments that the real one lacks, so this one's may not be real.", "Any gap is under 0.05 eV, as the valence and conduction bands touch or nearly do. They are at most 0.01 eV apart."]}, "run_times": {"relaxation_and_ground_state": ["The learned potential PET-MAD, first guess at the structure, which DFT may not use (38 atoms): 10 s on 4 vCPUs (Intel Xeon).", "r²SCAN single point, 12 runs: from 15 s (38 atoms, 36 k-points, light settings) to 47 s (38 atoms, 36 k-points, spin-polarised, light settings) on 16 vCPUs, summing to 5.4 min.", "r²SCAN relaxation, 5 runs (38 atoms): from 22 s (64 k-points, 2 steps) to 77 s (32 k-points, spin-polarised, 7 steps) on 16 vCPUs, summing to 3.6 min.", "r²SCAN single point with band energies, 3 runs (38 atoms, 64 k-points, spin-polarised): from 32 s (bands at 3 k-points) to 85 s (bands at 40 k-points) on 16 vCPUs, summing to 2.5 min.", "Together these used 3.1 vCPU-hours."]}}